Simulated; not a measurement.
{"formula": "Pb2CdBr6", "space_group": "P-3", "property": "band gap", "method": {"name": "HSE06, without phonons or spin–orbit coupling, but for the values that name the coupling", "program": "dft", "known_error": "In our tests on 56 compounds of Tl, Pb or Bi, HSE06 without spin–orbit coupling missed the measured gap by 0.5 eV on average, and was usually too wide."}, "notes": ["HSE06's band edges were sought on its k-mesh, at points where the ground state's bands lie at or near their edges, and where its own levels pointed to a narrower gap. So a place that symmetry doesn't fix is usually taken from those bands, and is only rough.", "The change that spin–orbit coupling makes to the gap is from HSE06 made self-consistent with it.", "If this is a halide perovskite, its gap with the coupling is far too narrow: in our tests by 0.5 eV with germanium, and in static cubic cells by 1.1 to 2.1 with tin and 1.5 with lead.", "Coordinates of k are in the reciprocal axes of the conventional cell."], "caution": "The crystal's structure or ground state is in some doubt; see the notes after the results.", "values": {"band_gap_eV": 3.94, "gap_type": "indirect", "valence_top_at": "near k = (0.04, 0, 0.37)", "conduction_bottom_at": "near k = (0.02, 0, 0.24)", "least_direct_gap_eV": 3.98, "least_direct_gap_at": "near k = (0, 0, 0.29)", "band_gap_with_spin_orbit_eV": 3.44, "gap_type_with_spin_orbit": "indirect, but nearly direct", "least_direct_gap_with_spin_orbit_eV": 3.46}, "structure": {"cell": {"a": 7.454, "c": 5.845}, "sites": [["Pb", "2d", "1/3", "2/3", 0.0929], ["Cd", "1a", 0, 0, 0], ["Br", "6g", 0.0723, 0.3475, 0.7465]], "relaxed_in": "r²SCAN+rVV10", "starting_structure": "a calculated one, made by putting other elements into a structure from the Materials Project or the Crystallography Open Database and relaxing it with the learned potential PET-OMat"}, "ground_state": {"method": "r²SCAN+rVV10", "program": "dft", "energy_above_hull_meV_per_atom": 28, "band_gap_eV": 3.41, "band_gap_with_spin_orbit_eV": 2.92, "magnetic_order": "none"}, "notes_on_the_results": {"notes": ["At their nearest, the two edges' k-points lie 0.15 Å⁻¹ apart.", "The remaining notes are on the crystal's structure and ground state.", "The crystal's relaxation moved far from the starting structure."]}, "run_times": {"this_property": ["HSE06 single point with band energies, 2 runs (9 atoms): 13 s (12 k-points, bands at 5 k-points) and 30 s (24 k-points, bands at 3 k-points) on 16 vCPUs (Intel Xeon).", "HSE06+SOC single point with band energies (9 atoms, 12 k-points, bands at 5 k-points): 62 s on 16 vCPUs (AMD EPYC 9R45).", "Together these used 28 vCPU-minutes."]}}